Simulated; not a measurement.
{"formula": "SeO2", "space_group": "Pmc2_1", "property": "Raman spectrum", "method": {"name": "harmonic modes at Γ, from force constants by displacements in r²SCAN+rVV10, and Born charges and Raman tensors by perturbation theory in r²SCAN, with Placzek's formula for a powder's areas at 532 nm and 300 K, off resonance", "program": "The DFT code, with our own scripts for the modes, their symmetries and their areas", "known_error": "In our tests on 40 insulators, half of 110 measured Raman lines were met within 1.4%, and nine in ten within 7%; the line of largest area was the one that is measured strongest in 8 of 10 crystals (whose spectra we took from memory), and no efficiency was set against a measured one."}, "notes": ["Strongest means of largest area. Widths aren't calculated, and a narrow line may stand taller.", "Only a few kinds of bond are examined in naming a mode's motion, so it may also stretch others.", "The remaining notes are on the crystal's structure and ground state.", "The gap in r²SCAN+rVV10 is typically 20 to 30% too narrow, by our tests."], "caution": "Some of these results are doubtful; see the notes after them.", "structure": {"cell": {"a": 5.081, "b": 4.496, "c": 14.602}, "sites": [["Se", "2a", 0, 0.0252, 0], ["Se", "2a", 0, 0.4576, 0.2522], ["Se", "2b", 0.5, 0.1651, 0.6892], ["Se", "2b", 0.5, 0.4123, 0.9418], ["O", "2a", 0, 0.1024, 0.2321], ["O", "2a", 0, 0.3264, 0.474], ["O", "2b", 0.5, 0.0254, 0.5864], ["O", "2b", 0.5, 0.4428, 0.3397], ["O", "4c", 0.249, 0.4409, 0.669], ["O", "4c", 0.2502, 0.1366, 0.9195]], "relaxed_in": "r²SCAN+rVV10", "starting_structure": "a calculated one from the Materials Project"}, "values": {"lines_allowed_by_symmetry": 69, "strongest_line_cm-1": 891, "strongest_line_percent_of_area": 21, "strongest_line_efficiency_1e-9_per_cm_per_sr": 570, "total_efficiency_1e-9_per_cm_per_sr": 2700, "lines": [{"frequency_cm-1": 32, "symmetry": "A2", "area_percent_of_strongest": null, "kinetic_energy_and_motion": "Se 74%, O 26%"}, {"frequency_cm-1": 33, "symmetry": "A1", "area_percent_of_strongest": null, "kinetic_energy_and_motion": "Se 73%, O 27%"}, {"frequency_cm-1": 36, "symmetry": "A2", "area_percent_of_strongest": null, "kinetic_energy_and_motion": "Se 73%, O 27%"}, {"frequency_cm-1": 37, "symmetry": "A1", "area_percent_of_strongest": null, "kinetic_energy_and_motion": "Se 70%, O 30%"}, {"frequency_cm-1": 45, "symmetry": "B1", "area_percent_of_strongest": null, "kinetic_energy_and_motion": "Se 74%, O 26%"}, {"frequency_cm-1": 52, "symmetry": "B2", "area_percent_of_strongest": 2, "kinetic_energy_and_motion": "Se 72%, O 28%"}, {"frequency_cm-1": 68, "symmetry": "B2", "area_percent_of_strongest": 1, "kinetic_energy_and_motion": "Se 68%, O 32%"}, {"frequency_cm-1": 79, "symmetry": "B2", "area_percent_of_strongest": 2, "kinetic_energy_and_motion": "Se 69%, O 31%"}, {"frequency_cm-1": 107, "symmetry": "A1", "area_percent_of_strongest": "<1", "kinetic_energy_and_motion": "Se 60%, O 40%"}, {"frequency_cm-1": 117, "symmetry": "B1", "area_percent_of_strongest": 1, "kinetic_energy_and_motion": "O 96%"}, {"frequency_cm-1": 122, "symmetry": "A2", "area_percent_of_strongest": "<1", "kinetic_energy_and_motion": "O 97%"}, {"frequency_cm-1": 122, "symmetry": "B2", "area_percent_of_strongest": 2, "kinetic_energy_and_motion": "Se 58%, O 42%"}, {"frequency_cm-1": 125, "symmetry": "A1", "area_percent_of_strongest": 10, "kinetic_energy_and_motion": "Se 61%, O 39%"}, {"frequency_cm-1": 138, "symmetry": "B2", "area_percent_of_strongest": 1, "kinetic_energy_and_motion": "Se 59%, O 41%"}, {"frequency_cm-1": 145, "symmetry": "A2", "area_percent_of_strongest": 5, "kinetic_energy_and_motion": "O 98%"}, {"frequency_cm-1": 145, "symmetry": "A1", "area_percent_of_strongest": 3, "kinetic_energy_and_motion": "Se 69%, O 31%"}, {"frequency_cm-1": 150, "symmetry": "B1", "area_percent_of_strongest": 8, "kinetic_energy_and_motion": "O 98%"}, {"frequency_cm-1": 152, "symmetry": "A1", "area_percent_of_strongest": 1, "kinetic_energy_and_motion": "O 51%, Se 49%"}, {"frequency_cm-1": 170, "symmetry": "B2", "area_percent_of_strongest": "<1", "kinetic_energy_and_motion": "Se 56%, O 44%"}, {"frequency_cm-1": 176, "symmetry": "B2", "area_percent_of_strongest": 4, "kinetic_energy_and_motion": "Se 61%, O 39%"}, {"frequency_cm-1": 176, "symmetry": "A1", "area_percent_of_strongest": 23, "kinetic_energy_and_motion": "Se 57%, O 43%"}, {"frequency_cm-1": 187, "symmetry": "B1", "area_percent_of_strongest": 2, "kinetic_energy_and_motion": "Se 76%, O 24%"}, {"frequency_cm-1": 188, "symmetry": "A2", "area_percent_of_strongest": 26, "kinetic_energy_and_motion": "Se 76%, O 24%"}, {"frequency_cm-1": 192, "symmetry": "A2", "area_percent_of_strongest": 13, "kinetic_energy_and_motion": "Se 75%, O 25%"}, {"frequency_cm-1": 193, "symmetry": "B1", "area_percent_of_strongest": 12, "kinetic_energy_and_motion": "Se 76%, O 24%"}, {"frequency_cm-1": 244, "symmetry": "A2", "area_percent_of_strongest": 2, "kinetic_energy_and_motion": "O 97%"}, {"frequency_cm-1": 245, "symmetry": "B1", "area_percent_of_strongest": 10, "kinetic_energy_and_motion": "O 97%"}, {"frequency_cm-1": 257, "symmetry": "A2", "area_percent_of_strongest": 49, "kinetic_energy_and_motion": "O 92%"}, {"frequency_cm-1": 260, "symmetry": "B1", "area_percent_of_strongest": 3, "kinetic_energy_and_motion": "O 91%"}, {"frequency_cm-1": 263, "symmetry": "B1", "area_percent_of_strongest": 10, "kinetic_energy_and_motion": "O 84%, Se 16%"}, {"frequency_cm-1": 267, "symmetry": "A1", "area_percent_of_strongest": 2, "kinetic_energy_and_motion": "O 62%, Se 38%"}, {"frequency_cm-1": 267, "symmetry": "B2", "area_percent_of_strongest": 4, "kinetic_energy_and_motion": "O 64%, Se 36%"}, {"frequency_cm-1": 270, "symmetry": "A1", "area_percent_of_strongest": 9, "kinetic_energy_and_motion": "O 65%, Se 35%"}, {"frequency_cm-1": 273, "symmetry": "B2", "area_percent_of_strongest": 5, "kinetic_energy_and_motion": "O 68%, Se 32%"}, {"frequency_cm-1": 275, "symmetry": "A1", "area_percent_of_strongest": 7, "kinetic_energy_and_motion": "O 67%, Se 33%"}, {"frequency_cm-1": 277, "symmetry": "A2", "area_percent_of_strongest": 2, "kinetic_energy_and_motion": "O 80%, Se 20%"}, {"frequency_cm-1": 279, "symmetry": "A2", "area_percent_of_strongest": "<1", "kinetic_energy_and_motion": "O 87%"}, {"frequency_cm-1": 289, "symmetry": "B1", "area_percent_of_strongest": "<1", "kinetic_energy_and_motion": "O 84%, Se 16%"}, {"frequency_cm-1": 302, "symmetry": "B2", "area_percent_of_strongest": "<1", "kinetic_energy_and_motion": "O 64%, Se 36%"}, {"frequency_cm-1": 303, "symmetry": "B2", "area_percent_of_strongest": 2, "kinetic_energy_and_motion": "O 69%, Se 31%"}, {"frequency_cm-1": 308, "symmetry": "A1", "area_percent_of_strongest": "<1", "kinetic_energy_and_motion": "O 70%, Se 30%"}, {"frequency_cm-1": 344, "symmetry": "B2", "area_percent_of_strongest": "<1", "kinetic_energy_and_motion": "O 86%"}, {"frequency_cm-1": 345, "symmetry": "A1", "area_percent_of_strongest": 2, "kinetic_energy_and_motion": "O 85%, Se 15%"}, {"frequency_cm-1": 353, "symmetry": "A1", "area_percent_of_strongest": 1, "kinetic_energy_and_motion": "O 84%, Se 16%"}, {"frequency_cm-1": 355, "symmetry": "B2", "area_percent_of_strongest": "<1", "kinetic_energy_and_motion": "O 86%"}, {"frequency_cm-1": 493, "symmetry": "B1", "area_percent_of_strongest": "<1", "kinetic_energy_and_motion": "O 95%; stretches Se–O"}, {"frequency_cm-1": 494, "symmetry": "A2", "area_percent_of_strongest": "<1", "kinetic_energy_and_motion": "O 96%; stretches Se–O"}, {"frequency_cm-1": 509, "symmetry": "B1", "area_percent_of_strongest": 2, "kinetic_energy_and_motion": "O 96%; stretches Se–O"}, {"frequency_cm-1": 510, "symmetry": "A2", "area_percent_of_strongest": "<1", "kinetic_energy_and_motion": "O 96%; stretches Se–O"}, {"frequency_cm-1": 512, "symmetry": "B1", "area_percent_of_strongest": "<1", "kinetic_energy_and_motion": "O 78%, Se 22%; stretches Se–O"}, {"frequency_cm-1": 515, "symmetry": "A2", "area_percent_of_strongest": 2, "kinetic_energy_and_motion": "O 77%, Se 23%"}, {"frequency_cm-1": 517, "symmetry": "A2", "area_percent_of_strongest": 4, "kinetic_energy_and_motion": "O 77%, Se 23%; stretches Se–O"}, {"frequency_cm-1": 521, "symmetry": "B1", "area_percent_of_strongest": 2, "kinetic_energy_and_motion": "O 77%, Se 23%"}, {"frequency_cm-1": 575, "symmetry": "A1", "area_percent_of_strongest": 65, "kinetic_energy_and_motion": "O 75%, Se 25%"}, {"frequency_cm-1": 591, "symmetry": "B2", "area_percent_of_strongest": 8, "kinetic_energy_and_motion": "O 76%, Se 24%; stretches Se–O"}, {"frequency_cm-1": 592, "symmetry": "A1", "area_percent_of_strongest": 2, "kinetic_energy_and_motion": "O 76%, Se 24%; stretches Se–O"}, {"frequency_cm-1": 594, "symmetry": "B2", "area_percent_of_strongest": 6, "kinetic_energy_and_motion": "O 76%, Se 24%; stretches Se–O"}, {"frequency_cm-1": 694, "symmetry": "A1", "area_percent_of_strongest": 9, "kinetic_energy_and_motion": "O 93%; stretches Se–O"}, {"frequency_cm-1": 706, "symmetry": "A1", "area_percent_of_strongest": 2, "kinetic_energy_and_motion": "O 91%; stretches Se–O"}, {"frequency_cm-1": 714, "symmetry": "B2", "area_percent_of_strongest": 1, "kinetic_energy_and_motion": "O 92%; stretches Se–O"}, {"frequency_cm-1": 717, "symmetry": "B2", "area_percent_of_strongest": "<1", "kinetic_energy_and_motion": "O 91%; stretches Se–O"}, {"frequency_cm-1": 891, "symmetry": "A1", "area_percent_of_strongest": 100, "kinetic_energy_and_motion": "O 85%; stretches Se–O"}, {"frequency_cm-1": 913, "symmetry": "B2", "area_percent_of_strongest": 6, "kinetic_energy_and_motion": "O 85%; stretches Se–O"}, {"frequency_cm-1": 916, "symmetry": "B2", "area_percent_of_strongest": 5, "kinetic_energy_and_motion": "O 85%, Se 15%; stretches Se–O"}, {"frequency_cm-1": 919, "symmetry": "A1", "area_percent_of_strongest": 4, "kinetic_energy_and_motion": "O 86%; stretches Se–O"}, {"frequency_cm-1": 921, "symmetry": "A1", "area_percent_of_strongest": 11, "kinetic_energy_and_motion": "O 86%; stretches Se–O"}, {"frequency_cm-1": 932, "symmetry": "B2", "area_percent_of_strongest": "<1", "kinetic_energy_and_motion": "O 85%, Se 15%; stretches Se–O"}, {"frequency_cm-1": 932, "symmetry": "A1", "area_percent_of_strongest": "<1", "kinetic_energy_and_motion": "O 85%, Se 15%; stretches Se–O"}, {"frequency_cm-1": 933, "symmetry": "B2", "area_percent_of_strongest": 4, "kinetic_energy_and_motion": "O 85%; stretches Se–O"}], "optical_modes_by_where_symmetry_allows_them": {"Raman": "14A2", "Raman and infrared": "21A1 + 13B1 + 21B2"}, "mean_electronic_permittivity": 3.98}, "ground_state": {"method": "r²SCAN+rVV10", "program": "dft", "energy_above_hull_meV_per_atom": 0, "magnetic_order": "none"}, "notes_on_the_results": {"notes": ["Its lines under 50 cm⁻¹ aren't counted among the strongest, in the shares or in the efficiencies. They lie close to the laser's own line, and their areas go nearly as the inverse square of an unsure frequency. As calculated, and in percent of the strongest line above 50 cm⁻¹, those areas are under 1 at 32, 6 at 33, 4 at 36, 1 at 37 and under 1 at 45 cm⁻¹.", "The line at 575 cm⁻¹ is 65% as strong as the strongest, so the calculation's error could make them change places.", "In the vibration at 891 cm⁻¹, with the largest move of an atom taken as 0.1 Å, the first-order changes of length include −0.01 to +0.12 Å for Se–O (1.62 to 1.81 Å long, and changing most at 1.63).", "For the three strongest lines above 50 cm⁻¹, the sites with at least 15% of the kinetic energy are: O3 (28%), O4 (27%) and O2 (18%) in the A1 line at 891 cm⁻¹; O6 (43%) and O5 (29%) in the A1 line at 575 cm⁻¹; O2 (43%) and O1 (22%) in the A2 line at 257 cm⁻¹. An element's sites are numbered in the structure's order.", "Polar modes are given at their transverse frequencies, with only the Raman area that is scattered within about 15 cm⁻¹ of those. Their longitudinal and oblique waves scatter at other frequencies, up to 958 cm⁻¹, and are left out of the lines, the total and the shares.", "A separate calculation of its harmonic spectrum, by frozen waves, found no imaginary mode at its own wavevectors."]}, "run_times": {"this_property": ["r²SCAN+rVV10 finite-difference Γ-point phonons with their ground state (24 atoms, 32 k-points): 4.2 min on 16 vCPUs (AMD EPYC).", "r²SCAN DFPT permittivity and Born charges with their ground state (24 atoms, 32 k-points, further k-points of its own for the field's response): 28 s on 16 vCPUs (AMD EPYC).", "r²SCAN DFPT Raman tensors and χ⁽²⁾ with their ground state (24 atoms, 24 k-points, 40-point k-mesh for the density and further k-points of its own for the field's response): 1.9 min on 16 vCPUs (AMD EPYC).", "Together these used 1.7 vCPU-hours."]}}